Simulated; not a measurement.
{"formula": "InGaN2", "space_group": "Pmc2_1", "property": "a calculation that gave no result", "of": {"calculation": "band gap's change with temperature"}, "method": {"name": "the non-adiabatic theory of Allen, Heine and Cardona, with r²SCAN's electrons and harmonic phonons from displaced atoms in a supercell", "program": "VASP 6.6.1, and our DFT code for the ground state and the response to a field"}, "structure": {"cell": {"a": 3.344, "b": 5.855, "c": 5.452}, "sites": [["In", "2a", 0, 0.1736, 0], ["Ga", "2b", 0.5, 0.3394, 0.499], ["N", "2a", 0, 0.1838, 0.6014], ["N", "2b", 0.5, 0.3573, 0.1423]], "relaxed_in": "r²SCAN", "starting_structure": "an ordered model of a disordered alloy, made by putting other elements into a structure from the Materials Project or the Crystallography Open Database and relaxing it with the learned potential PET-OMat"}, "ground_state": {"method": "r²SCAN", "program": "our DFT code", "energy_above_hull_meV_per_atom": 33, "magnetic_order": "none"}, "notes_on_the_results": {"notes": ["In VASP's runs for the vibrations, its electrons didn't reach self-consistency within our tolerance and number of steps.", "The remaining notes are on the crystal's structure and ground state.", "At its size, the gap in r²SCAN is typically 20 to 40% too narrow, by our tests, and can be under half the real one."]}, "run_times": {"this_calculation": ["Our DFT code, r²SCAN single point, 8 runs (8 atoms): from 9 s (360 k-points) to 12 s (224 k-points) on 4 vCPUs (AMD EPYC), summing to 80 s.", "Our DFT code, r²SCAN DFPT permittivity and Born charges with their ground state (8 atoms, 224 k-points, further k-points of its own for the field's response): 18 s on 16 vCPUs (AMD EPYC).", "The learned potential PET-OMAD, relaxation, and quasi-harmonic phonons in supercells (8-atom unit cell): 2.6 min on 4 vCPUs (AMD EPYC).", "Our DFT code, r²SCAN single point with band energies, 7 runs (8 atoms, 224 k-points, bands at 67 k-points): 10 to 12 s each on 4 vCPUs (AMD EPYC), summing to 75 s.", "The learned potential PET-MAD, relaxation, and quasi-harmonic phonons in supercells (8-atom unit cell): 2.1 min on 4 vCPUs (AMD EPYC)."]}}